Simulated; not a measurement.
{"formula": "Y3Ni3Ir", "space_group": "Cmcm", "property": "optical response and colour of a metal", "method": {"name": "r²SCAN", "program": "dft", "known_error": "In our tests on 21 metals, its reflectance near 633 nm missed the measured one by 4 percentage points in the median, but by 19 to 28 in copper, TiN and AuAl₂, and in an earlier test by 38 in VN."}, "notes": ["The spectrum is that of independent particles, without local fields or spin–orbit coupling. The free electrons' damping isn't calculated, but taken as 0.1 eV. The transitions between bands are smeared by 0.1 eV, and their lifetimes, which would smooth peaks and dips, are left out.", "A reflectance is a flat surface's at normal incidence, and the colour is that of its mirror reflection in daylight. They and ε are means over polarisations. The film is free-standing and has that mean ε, and the sunlight is AM1.5G. The sphere is far smaller than the wavelength, and a value for a range is a mean over photon energy.", "The lowest plasmon is taken as the first energy at which ε₁ rises through zero with an ε₂ under 2, or under 5 if that zero is sharp. The strongest peak of energy loss can lie far higher. Over 8 eV ε₁ often grazes zero, so the plasmon can be many eV wide, and another zero could have counted. Its energy hasn't been tested against measurement."], "values": {"unscreened_plasma_energy_of_free_electrons_eV": 2.53, "least_unscreened_plasma_energy_over_polarisations_eV": 1.87, "polarisation_of_plasmon_and_onset": "along a", "lowest_plasmon_eV": 12.97, "interband_onset_eV": null, "reflectance_percent": {"450 nm": 56, "550 nm": 57, "633 nm": 57, "650 nm": 57}, "permittivity_at_633_nm": {"ε1": -1.3, "ε2": 22}, "interband_ε2": {"0.5 eV": 57, "0.75 eV": 49, "1 eV": 41, "1.25 eV": 35, "1.5 eV": 30, "2 eV": 22, "3 eV": 14, "5 eV": 6.8}, "plasmonic_quality_−ε1/ε2_at_633_nm": 0.06, "colour_CIELAB": {"L*": 80, "a*": 0, "b*": 1, "C*": 1}, "sunlight_absorbed_by_an_opaque_piece_percent": 40, "daylight_through_a_10_nm_film_percent": 21, "width_of_hyperbolic_range_eV": 0.0, "absorption_of_a_small_sphere_in_water_um2_per_um3": {"400 to 700 nm": 15, "700 to 1350 nm": 4.3}, "mean_interband_ε2_from_800_to_2500_nm": 41}, "structure": {"cell": {"a": 4.224, "b": 9.614, "c": 12.836}, "sites": [["Y", "4c", 0, 0.0107, 0.25], ["Y", "8f", 0, 0.2794, 0.6011], ["Ni", "4c", 0, 0.3081, 0.25], ["Ni", "8f", 0, 0.4307, 0.0873], ["Ir", "4a", 0, 0, 0]], "relaxed_in": "r²SCAN", "starting_structure": "a calculated one from the Alexandria database"}, "ground_state": {"method": "r²SCAN", "program": "dft", "energy_above_hull_meV_per_atom": 57, "magnetic_order": "none"}, "notes_on_the_results": {"notes": ["The free electrons' plasma energy is 2.53 eV (3.3 along a, 1.9 along b and 2.1 along c). The plasmon is given for light polarised along a, where the crystal conducts best. That polarisation's ε₁ first rises through zero at 1.00 eV, but with an ε₂ of 37 that is too damped to count as a plasmon. The lowest zero that is sharp, or has little loss, is the plasmon at 12.97 eV.", "For light polarised along a, the ε₂ of the transitions between bands is already over 1 at 0.3 eV, the lowest energy that is looked at, so no onset is given. A clear window, in which it stays under 1 just above the plasmon, is looked for only where the plasmon lies under 5 eV.", "At 633 nm, by axis, ε is −4.2 + 23i along a, 4.1 + 23i along b and −3.6 + 21i along c. Depending on the polarisation, it reflects 60% along a, 53% along b and 58% along c, a contrast of 6 points by the unrounded values.", "The absorption of a small sphere of it in water has no strong, clear peak between 0.5 and 5 eV, but rises to 79 μm² per μm³ by 5 eV. The sphere's plasmon needs ε₁ near −3.5 and a small ε₂.", "From 1.06 eV to 2.34 eV, ε₁ is negative for one polarisation and positive for another, and that is the widest of several such stretches. But to count as hyperbolic it has to be larger in size than ε₂ in both, and no such range is 0.05 eV wide. Within that stretch it comes nearest at 1.51 eV, where ε is −3.3 + 31i along a, 6.6 + 29i along b and −6.7 + 30i along c."]}, "run_times": {"this_property": ["r²SCAN single point with independent-particle optics (14 atoms, 240 k-points, 120-point k-mesh for the optics, 252 bands, k·p interpolation between the k-points): 3.9 min on 4 vCPUs (Intel Xeon)."]}}